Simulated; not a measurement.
{"formula": "HfTi5Zn6", "space_group": "Immm", "property": "plasma frequency and Fermi velocity", "method": {"name": "r²SCAN", "program": "The DFT code and BoltzTraP2 26.3.1", "known_error": "In our tests on 28 metals, its plasma frequencies missed the measured ones by 13% in the median and were mostly too high, most of all in the magnets Fe and FeSn, at 1.7 and 2.6 times the measured."}, "notes": ["BoltzTraP2 interpolated the bands from 1178 irreducible k-points. The sums over the Fermi surface are at 300 K, without spin–orbit coupling. The plasma frequency is Drude's, unscreened. All electrons are taken to have one mean free path λ, which isn't calculated. Correlations that make electrons heavier are left out.", "These are the figures of the magnetic order that is given, and can change much with that order."], "caution": "The crystal's structure or ground state is in some doubt; see the notes after the results.", "values": {"plasma_frequency_eV": 1.64, "rms_fermi_velocity_1e5_m_per_s": 2.5, "resistivity_times_mean_free_path_1e-16_ohm_m2": 48.2, "lowest_plasma_frequency_eV": 1.4, "highest_plasma_frequency_eV": 1.83, "resistivity_times_mean_free_path_along_best_axis_1e-16_ohm_m2": 38.9, "resistivity_times_mean_free_path_along_worst_axis_1e-16_ohm_m2": 67.2}, "structure": {"cell": {"a": 4.455, "b": 6.326, "c": 13.343}, "sites": [["Hf", "2a", 0, 0, 0], ["Ti", "2d", 0.5, 0, 0.5], ["Ti", "4i", 0, 0, 0.3301], ["Ti", "4j", 0.5, 0, 0.1628], ["Zn", "4h", 0, 0.2325, 0.5], ["Zn", "8l", 0, 0.2586, 0.1698]], "relaxed_in": "r²SCAN", "starting_structure": "a calculated one from the Alexandria database"}, "ground_state": {"method": "r²SCAN", "program": "dft", "energy_above_hull_meV_per_atom": 35, "magnetic_order": "antiferromagnetic", "kind_of_order_is_decided_in_this_method": false}, "notes_on_the_results": {"notes": ["The plasma frequency is 1.83 eV along b, 1.67 along a and 1.40 along c, with a root mean square of 1.64. On their own k-mesh, these sums have 0.26 states per eV and atom at the Fermi level.", "The resistivity times λ is 38.9 × 10⁻¹⁶ Ω m² along b, 46.3 along a and 67.2 along c, with a harmonic mean of 48.2.", "The remaining notes are on the crystal's structure and ground state.", "The magnetic order is undecided, since the lowest states are too close to rank with confidence. Only some starts reach its moments, and DFT often gives such a metal moments that the real one lacks, so this one's may not be real."]}, "run_times": {"this_property": ["r²SCAN single point with band energies, 8 runs (12 atoms, 480 k-points, spin-polarised): from 56 s (bands at 77 k-points) to 1.9 min (bands at 320 k-points) on 16 vCPUs (AMD EPYC), summing to 11 min.", "BoltzTraP2, band interpolation and Boltzmann transport, 4 runs (12 atoms, 16 bands): from 5 s (77 irreducible k-points) to 12 s (1,178 irreducible k-points) on 4 vCPUs (AMD EPYC), summing to 30 s.", "Together these used 2.9 vCPU-hours."]}}